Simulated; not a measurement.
{"formula": "Y8Ge3PSe3", "space_group": "R-3m", "property": "plasma frequency and Fermi velocity", "method": {"name": "r²SCAN+rVV10", "program": "The DFT code and BoltzTraP2 26.3.1", "known_error": "In our tests on 28 metals, its plasma frequencies missed the measured ones by 13% in the median and were mostly too high, most of all in the magnets Fe and FeSn, at 1.7 and 2.6 times the measured."}, "notes": ["BoltzTraP2 interpolated the bands from 65 irreducible k-points. The sums over the Fermi surface are at 300 K, without spin–orbit coupling. The plasma frequency is Drude's, unscreened. All electrons are taken to have one mean free path λ, which isn't calculated. Correlations that make electrons heavier are left out."], "values": {"plasma_frequency_eV": 2.16, "rms_fermi_velocity_1e5_m_per_s": 3.9, "resistivity_times_mean_free_path_1e-16_ohm_m2": 44.6, "lowest_plasma_frequency_eV": 2.11, "highest_plasma_frequency_eV": 2.18, "resistivity_times_mean_free_path_along_best_axis_1e-16_ohm_m2": 44.0, "resistivity_times_mean_free_path_along_worst_axis_1e-16_ohm_m2": 45.7}, "structure": {"cell": {"a": 8.185, "c": 19.944}, "sites": [["Y", "6c", 0, 0, 0.2459], ["Y", "18h", 0.1661, 0.8339, 0.5787], ["Ge", "9d", 0.5, 0, 0.5], ["P", "3b", 0, 0, 0.5], ["Se", "9e", 0.5, 0, 0]], "relaxed_in": "r²SCAN+rVV10", "starting_structure": "a calculated one from the Alexandria database"}, "ground_state": {"method": "r²SCAN+rVV10", "program": "dft", "energy_above_hull_meV_per_atom": 77, "magnetic_order": "none"}, "notes_on_the_results": {"notes": ["The plasma frequency is 2.18 eV in the ab plane and 2.11 along c, with a root mean square of 2.16. On their own k-mesh, these sums have 0.30 states per eV and atom at the Fermi level.", "The resistivity times λ is 44.0 × 10⁻¹⁶ Ω m² in the ab plane and 45.7 along c, with a harmonic mean of 44.6."]}, "run_times": {"this_property": ["r²SCAN+rVV10 single point with band energies, 3 runs (15 atoms, 5×5×5 k-mesh): from 9 s (bands at 65 k-points) to 43 s (bands at 320 k-points) on 16 vCPUs, summing to 66 s.", "BoltzTraP2, band interpolation and Boltzmann transport, 2 runs (15 atoms, 5 bands): 2 s (32 irreducible k-points) and 2 s (65 irreducible k-points) on 4 vCPUs (AMD EPYC).", "Together these used 18 vCPU-minutes."]}}